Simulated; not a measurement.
{"formula": "Mo3FeNiN", "space_group": "P2_13", "property": "magnetic moments under pressure", "method": {"name": "r²SCAN, from cells of slightly less and more volume with the shape and atoms relaxed, at 0 K", "program": "dft", "known_error": "In our tests of r²SCAN on three strongly magnetic metals, the net moment's fall with pressure was within 12% of the measured one in two of them, but three times too small in YFe₂, and in 29 crystals whose d ln m/d ln V was 1 or more, another meta-GGA found no magnetic order in half, and typically differed by a factor of two in the rest."}, "notes": ["The remaining notes are on the crystal's structure and ground state.", "r²SCAN can give a metal moments that are too large, or that the real one lacks, and can choose the wrong order."], "values": {"log_moment_slope_with_log_volume": 1.1, "hydrostatic_bulk_modulus_GPa": 269}, "structure": {"cell": {"a": 6.667}, "sites": [["Mo", "12b", 0.0443, 0.1277, 0.7981], ["Fe", "4a", 0.1762, 0.1762, 0.1762], ["Ni", "4a", 0.5678, 0.5678, 0.5678], ["N", "4a", 0.8756, 0.8756, 0.8756]], "relaxed_in": "r²SCAN", "starting_structure": "a calculated one from the Materials Project"}, "ground_state": {"method": "r²SCAN", "program": "dft", "energy_above_hull_meV_per_atom": 20, "magnetic_order": "ferromagnetic"}, "notes_on_the_results": {"notes": ["With 2% less and more volume (steps of 0.02 in ln V), and the shape and atoms relaxed, in the same magnetic order, the pressure changes by +5.62 and −5.15 GPa, which is a bulk modulus of 269 GPa.", "The integral of the spin density's size, which is 0.66 μB per atom, changes by −2.24% when squeezed and by +2.17% when stretched, so d ln m/d ln V is 1.10. The net moment changes by −0.040 and +0.034 μB per formula unit."]}, "run_times": {"this_property": ["r²SCAN relaxation in a fixed cell, 3 runs (24 atoms, 432 k-points, spin-polarised): from 2.1 min to 2.3 min (both of those: 4 steps) on 16 vCPUs (Intel Xeon), summing to 6.7 min."]}}